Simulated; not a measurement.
{"formula": "LiVF4", "space_group": "P2/c", "property": "refractive index and optical absorption", "method": {"name": "r²SCAN+U by independent particles, moved to HSE06's gap, without excitons, local fields, phonons or spin–orbit coupling", "program": "dft", "known_error": "We have no test on magnets, and in our tests on 54 other crystals with direct gaps over 1.2 eV, it missed the refractive index measured below the gap by 3% on average."}, "notes": ["In a magnet one shift for all transitions is crude, and those within an ion's own shell, which colour many such crystals, are missing.", "The onsets share the error of HSE06's gap. In our tests on 44 magnetic insulators of 3d metals, HSE06 missed the measured gap, mostly an edge of absorption, by 0.7 eV on average, and was usually too wide.", "Coordinates of k are in the reciprocal axes of the conventional cell.", "The remaining notes are on the crystal's structure and ground state.", "In our tests on five chlorides and bromides, the gap in r²SCAN with a U was up to 1.5 eV too narrow. We have tested no fluoride, whose gap may be several eV too narrow.", "r²SCAN+U can choose the wrong magnetic order, or give one to a crystal that really has none."], "caution": "The crystal's structure or ground state is in some doubt; see the notes after the results.", "values": {"refractive_index_at_long_wavelengths": 1.53, "electronic_permittivity": 2.34, "refractive_index_at_589_nm": 1.54, "refractive_index_at_589_nm_by_polarisation": {"at 42° from a": 1.49, "along b": 1.56, "at 44° from c": 1.58}, "birefringence_at_long_wavelengths": 0.091, "birefringence_at_589_nm": 0.098, "abbe_number": 55, "onset_of_direct_absorption_at_1_per_μm_eV": 3.66, "onset_above_band_gap_eV": 0.07, "onset_of_direct_absorption_at_10_per_μm_eV": 7.14, "direct_absorption_at_589_nm_per_μm": 0, "efficiency_of_an_ideal_solar_cell_0.5_μm_thick_by_direct_absorption_percent": 0.6}, "structure": {"cell": {"a": 4.549, "b": 5.512, "c": 5.119, "beta": 91.97}, "sites": [["Li", "2e", 0, 0.1343, 0.25], ["V", "2f", 0.5, 0.6561, 0.25], ["F", "4g", 0.237, 0.1267, 0.5884], ["F", "4g", 0.2787, 0.3843, 0.0833]], "relaxed_in": "r²SCAN+U (U = 1 eV on V)", "starting_structure": "a calculated one from the Materials Project"}, "ground_state": {"method": "r²SCAN+U", "program": "dft", "energy_above_hull_meV_per_atom": 9, "magnetic_order": "ferromagnetic", "kind_of_order_is_decided_in_this_method": false}, "notes_on_the_results": {"notes": ["Every transition is moved up by 1.74 eV, which makes the least direct gap 3.61 eV, as in HSE06. The band gap in HSE06 is 3.59 eV, and without phonons nothing is absorbed between the two.", "The transition across r²SCAN+U's least direct gap, at a point near k = (0.26, 0, 0.11), is forbidden or nearly so: its Kane energy 2|p|²/m is under 0.01 eV. No transition at that point up to 3.0 eV higher has a mean Kane energy of 1 eV.", "Some polarisation reaches 1 per μm at 3.62 eV, and each has done so by 6.91 eV. But they don't all reach it at once until 8.70 eV.", "Up to 11 eV, the mean ε₂, smoothed by 0.1 eV, has peaks of 0.16 at 3.9 eV, 0.14 at 5.7 eV, 1.2 at 7.5 eV and 1.1 at 8.8 eV.", "The remaining notes are on the crystal's structure and ground state.", "The crystal lies 9 meV per atom above another structure of this formula, one from the Materials Project in space group P2_1/c.", "The magnetic order is undecided, since the lowest states are too close to rank with confidence.", "The gap depends on the order: in r²SCAN+U and on the same k-points, another state, with opposed spins and no net moment, has a gap that is 0.05 eV wider."]}, "run_times": {"this_property": ["HSE06 single point with band energies (12 atoms, 54 k-points, bands at 9 k-points, spin-polarised): 27 s on 16 vCPUs (Intel Xeon).", "r²SCAN+U single point with independent-particle optics (12 atoms, 336 k-points, 168-point k-mesh for the optics, 87 bands, k·p interpolation between the k-points, spin-polarised): 35 s on 16 vCPUs (Intel Xeon).", "r²SCAN+U single point with independent-particle optics (12 atoms, 336 k-points, 1 k-point for the optics, 27 empty bands, spin-polarised): 45 s on 16 vCPUs (Intel Xeon).", "Together these used 29 vCPU-minutes."]}}